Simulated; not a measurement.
{"formula": "Ba2Pd3AgSb4", "space_group": "P-4m2", "property": "relaxed structure and formation energy", "method": {"name": "r²SCAN+rVV10", "program": "dft"}, "notes": ["A learned potential took the relaxation's first steps, and DFT finished it. No distortion of lower symmetry was looked for, except any that an order of spins or orbitals brings, so the crystal may be unstable against one.", "The values with spin–orbit coupling rest on a further run, with no atom moved. All the others leave it out.", "The hull is built from a list of measured and predicted phases of these elements, in the same method. Most of those were relaxed by a learned potential and then loosely by DFT, which in a few left the potential's cell as it was.", "In our tests the cohesive energies of 22 transition metals missed by 0.4 eV per atom on average, and a compound carries its elements' errors in proportion.", "The states at the Fermi level are averaged over about 0.1 eV.", "A label such as Pd1 counts that element's sites, in the structure's order.", "The formation energy is relative to bcc Ba, fcc Pd (ferromagnetic in r²SCAN+rVV10, unlike the real metal; the moments lower that metal by about 10 meV per Pd atom), fcc Ag and rhombohedral Sb.", "Our list of phases has no other structure of this formula, so none was compared."], "structure": {"cell": {"a": 4.767, "c": 10.859}, "sites": [["Ba", "2g", 0, 0.5, 0.2461], ["Pd", "1a", 0, 0, 0], ["Pd", "2g", 0, 0.5, 0.6191], ["Ag", "1b", 0.5, 0.5, 0], ["Sb", "1c", 0.5, 0.5, 0.5], ["Sb", "1d", 0, 0, 0.5], ["Sb", "2g", 0, 0.5, 0.8675]], "relaxed_in": "r²SCAN+rVV10", "before_relaxation": {"source": "a calculated one from the Alexandria database", "space_group": "P-4m2", "cell": {"a": 4.838, "c": 10.932}, "sites": [["Ba", "2g", 0, 0.5, 0.2459], ["Pd", "1a", 0, 0, 0], ["Pd", "2g", 0, 0.5, 0.6194], ["Ag", "1b", 0.5, 0.5, 0], ["Sb", "1c", 0.5, 0.5, 0.5], ["Sb", "1d", 0, 0, 0.5], ["Sb", "2g", 0, 0.5, 0.8681]]}}, "values": {"formation_energy_eV_per_atom": -0.808, "energy_above_hull_meV_per_atom": 10, "cohesive_energy_eV_per_atom": 4.02, "band_gap_eV": 0.0, "states_at_fermi_level_per_eV_per_atom": 0.43, "unenhanced_sommerfeld_coefficient_mJ_per_K2_per_mol_of_atoms": 1.01, "density_g_per_cm3": 8.0, "volume_Å3_per_atom": 24.67, "magnetic_order": "none", "formation_energy_with_spin_orbit_eV_per_atom": -0.805, "band_gap_with_spin_orbit_eV": 0.0, "states_at_fermi_level_with_spin_orbit_per_eV_per_atom": 0.43, "dimensions_of_bonding": 3, "is_polar": false, "nearest_neighbours_Å": {"Pd–Sb": 2.7, "Ag–Sb": 2.78, "Ba–Pd": 3.58}, "neighbours": {"Ba": "6 Pd (2 at 3.58 and 4 at 3.67 Å), 2 Ag at 3.58 Å and 8 Sb (4 at 3.59 and 4 at 3.64 Å) [1 more Sb at 4.11 Å]", "Pd1": "4 Sb at 2.78 Å, 4 Ag at 3.37 Å and 4 Ba at 3.58 Å", "Pd2": "5 Sb (1 at 2.70 and 4 at 2.71 Å) and 4 Ba at 3.67 Å", "Ag": "4 Sb at 2.78 Å, 4 Pd at 3.37 Å and 4 Ba at 3.58 Å", "Sb1 and Sb2": "4 Pd at 2.71 Å, 4 Sb at 3.37 Å and 4 Ba at 3.64 Å", "Sb3": "3 Pd (1 at 2.70 and 2 at 2.78 Å), 2 Ag at 2.78 Å and 4 Ba at 3.59 Å [1 more Ba at 4.11 Å]"}, "lowest_mixture_of_other_formulas": [{"formula": "BaPd2Sb2", "space_group": "P4/nmm", "share_of_atoms": 0.5, "formation_energy_eV_per_atom": -0.873, "structure_is_from": "the Materials Project"}, {"formula": "BaPdAgSb2", "space_group": "P4/nmm", "share_of_atoms": 0.5, "formation_energy_eV_per_atom": -0.763, "structure_is_from": "OQMD"}], "energy_above_that_mixture_meV_per_atom": 10}, "notes_on_the_results": {"notes": ["No lower state came from starting with parallel or opposed spins."], "on_the_method": {"known_error": "On compounds with a large volume per atom in our tests, it missed measured formation enthalpies by 0.06 eV per atom and volumes by 1.7% on average. Its competing phases and elements may have used any of our builds. Put on one zero, their energies agreed within 0.13 meV per atom in nine of ten, but about one magnetic run in fifty ended in another state."}}, "run_times": {"relaxation_and_ground_state": ["The learned potential PET-MAD, first guess at the structure, which DFT may not use (10 atoms): 18 s on 4 vCPUs (AMD EPYC).", "r²SCAN+rVV10 single point, 8 runs (10 atoms): from 11 s (128 k-points, light settings) to 30 s (128 k-points, spin-polarised, light settings) on 4 vCPUs (AMD EPYC), summing to 2.8 min.", "r²SCAN+rVV10 single point, 3 runs (20 atoms, 64 k-points, spin-polarised, light settings): 19 to 31 s each on 16 vCPUs (AMD EPYC), summing to 73 s.", "r²SCAN+rVV10 relaxation, 2 runs (10 atoms, 4 steps): 12 s (144 k-points) and 19 s (384 k-points) on 16 vCPUs (AMD EPYC).", "r²SCAN+rVV10 single point with band energies (10 atoms, 192 k-points, bands at 101 k-points): 12 s on 16 vCPUs (Intel Xeon).", "r²SCAN+rVV10 single point with density of states (10 atoms, 72 k-points, 576-point k-mesh for the density of states): 13 s on 16 vCPUs (AMD EPYC).", "r²SCAN+rVV10+SOC single point with density of states (10 atoms, 72 k-points, 576-point k-mesh for the density of states): 34 s on 16 vCPUs (AMD EPYC).", "Together these used 56 vCPU-minutes."]}}